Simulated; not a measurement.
{"formula": "WMoNiP3", "space_group": "C2/m", "property": "relaxed structure and formation energy", "method": {"name": "r²SCAN", "program": "dft", "known_error": "On compounds other than oxides and halides in our tests, it missed measured formation enthalpies by 0.06 eV per atom and volumes by 1.6% on average. Its competing phases and elements may have used any of our builds. Put on one zero, their energies agreed within 0.13 meV per atom in nine of ten, but about one magnetic run in fifty ended in another state."}, "notes": ["A learned potential took the relaxation's first steps, and DFT finished it. No distortion of lower symmetry was looked for, except any that an order of spins or orbitals brings, so the crystal may be unstable against one.", "The values with spin–orbit coupling rest on a further run, with no atom moved. All the others leave it out.", "The hull is built from a list of measured and predicted phases of these elements, in the same method. Most of those were relaxed by a learned potential and then loosely by DFT, which in a few left the potential's cell as it was.", "In our tests the cohesive energies of 22 transition metals missed by 0.4 eV per atom on average, and a compound carries its elements' errors in proportion.", "The states at the Fermi level are averaged over about 0.1 eV.", "A label such as Ni1 counts that element's sites, in the structure's order.", "Our list of phases has no other structure of this formula, so none was compared."], "structure": {"cell": {"a": 12.596, "b": 3.267, "c": 8.465, "beta": 105.19}, "sites": [["W", "4i", 0.1746, 0, 0.8738], ["Mo", "4i", 0.3235, 0, 0.6323], ["Ni", "2a", 0, 0, 0], ["Ni", "2d", 0, 0.5, 0.5], ["P", "4i", 0.0184, 0, 0.3101], ["P", "4i", 0.3177, 0, 0.3461], ["P", "4i", 0.3742, 0, 0.9385]], "relaxed_in": "r²SCAN", "before_relaxation": {"source": "a calculated one, made by putting other elements into a structure from the Materials Project or the Crystallography Open Database and relaxing it with the learned potential PET-OMat", "space_group": "C2/m", "cell": {"a": 12.696, "b": 3.264, "c": 8.514, "beta": 105.55}, "sites": [["W", "4i", 0.1744, 0, 0.872], ["Mo", "4i", 0.3261, 0, 0.6353], ["Ni", "2a", 0, 0, 0], ["Ni", "2d", 0, 0.5, 0.5], ["P", "4i", 0.0176, 0, 0.3101], ["P", "4i", 0.3168, 0, 0.3467], ["P", "4i", 0.3734, 0, 0.94]]}}, "values": {"formation_energy_eV_per_atom": -0.509, "energy_above_hull_meV_per_atom": 66, "cohesive_energy_eV_per_atom": 5.24, "band_gap_eV": 0.0, "states_at_fermi_level_per_eV_per_atom": 0.41, "unenhanced_sommerfeld_coefficient_mJ_per_K2_per_mol_of_atoms": 0.97, "density_g_per_cm3": 8.52, "volume_Å3_per_atom": 14.01, "magnetic_order": "none", "formation_energy_with_spin_orbit_eV_per_atom": -0.499, "band_gap_with_spin_orbit_eV": 0.0, "states_at_fermi_level_with_spin_orbit_per_eV_per_atom": 0.41, "dimensions_of_bonding": 3, "is_polar": false, "nearest_neighbours_Å": {"Ni–P": 2.24, "Mo–P": 2.4, "W–P": 2.43}, "neighbours": {"W": "6 P at 2.43 to 2.52 Å, 1 Ni at 2.69 Å, 4 W (2 at 2.95 and 2 at 3.27 Å) and 1 Mo at 3.12 Å [WP₆ octahedron, angles 76 to 106°]", "Mo": "6 P at 2.40 to 2.52 Å, 1 Ni at 2.74 Å, 4 Mo (2 at 2.99 and 2 at 3.27 Å) and 1 W at 3.12 Å [MoP₆ octahedron, angles 80 to 104°]", "Ni1": "6 P (4 at 2.24 and 2 at 2.57 Å) and 2 W at 2.69 Å [NiP₆ octahedron, uneven bonds, angles 84 to 96°]", "Ni2": "6 P (2 at 2.32 and 4 at 2.35 Å) and 2 Mo at 2.74 Å [NiP₆ octahedron, angles 83 to 97°]", "P1": "3 Ni (2 at 2.35 and 1 at 2.57 Å), 1 W at 2.52 Å and 2 Mo at 2.52 Å", "P2": "1 Ni at 2.32 Å, 3 Mo (1 at 2.40 and 2 at 2.46 Å) and 2 W at 2.50 Å", "P3": "2 Ni at 2.24 Å, 3 W (1 at 2.43 and 2 at 2.47 Å) and 1 Mo at 2.50 Å"}, "shortest_distances_of_other_pairs_Å": {"Ni–Ni": 3.27}, "lowest_mixture_of_other_formulas": [{"formula": "WNiP2", "space_group": "P6_3/mmc", "share_of_atoms": 0.667, "formation_energy_eV_per_atom": -0.507, "structure_is_from": "the Materials Project"}, {"formula": "MoP", "space_group": "P-6m2", "share_of_atoms": 0.333, "formation_energy_eV_per_atom": -0.709, "structure_is_from": "the Materials Project"}], "energy_above_that_mixture_meV_per_atom": 66}, "notes_on_the_results": {"notes": ["Through its 6 P, W shares faces with 1 Mo and 1 Ni, edges with 4 W and 2 Ni, and corners with 8 Mo and 4 Ni. Through its 6 P, Mo shares faces with 1 W and 1 Ni, edges with 4 Mo and 2 Ni, and corners with 8 W and 4 Ni. Through its 6 P, Ni1 shares faces with 2 W, edges with 4 Mo and 2 Ni, and corners with 8 W and 4 Ni (Ni–P–Ni 134°). Through its 6 P, Ni2 shares faces with 2 Mo, edges with 4 W and 2 Ni, and corners with 8 Mo and 4 Ni (Ni–P–Ni 134°).", "The formation energy is relative to bcc W, bcc Mo, ferromagnetic fcc Ni and black P (measured enthalpies usually start from red P or else from white P, which lies higher).", "No lower state came from starting with parallel or opposed spins."]}, "run_times": {"relaxation_and_ground_state": ["The learned potential PET-OMat, first guess at the structure, which DFT may not use (12 atoms): 13 s on 4 vCPUs (AMD EPYC).", "r²SCAN single point, 11 runs: from 7 s (12 atoms, 288 k-points, light settings) to 79 s (24 atoms, 144 k-points, spin-polarised, light settings) on 4 vCPUs, summing to 4.7 min.", "r²SCAN single point (12 atoms, 576 k-points): 8 s on 16 vCPUs (AMD EPYC).", "r²SCAN single point, 3 runs (24 atoms, spin-polarised, light settings): from 3 s to 4 s (both of those: 120 k-points) on one H100 GPU, summing to 11 s.", "r²SCAN relaxation (12 atoms, 240 k-points, 6 steps): 30 s on 4 vCPUs (Intel Xeon 6975P-C).", "r²SCAN single point with band energies (12 atoms, 288 k-points, bands at 389 k-points): 30 s on 16 vCPUs (Intel Xeon).", "r²SCAN single point with density of states (12 atoms, 144 k-points, 1,152-point k-mesh for the density of states): 36 s on 4 vCPUs (Intel Xeon Platinum 8375C).", "r²SCAN+SOC single point with density of states (12 atoms, 144 k-points, 1,152-point k-mesh for the density of states): 4 s on one H100 GPU.", "Together these used 34 vCPU-minutes and 15 s of an H100."]}}